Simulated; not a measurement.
{"formula": "MgGeP2", "space_group": "P-4m2", "property": "Seebeck coefficient against doping and temperature", "of": {"carriers": "electrons"}, "method": {"name": "Boltzmann equation at a constant relaxation time, on HSE06's bands with spin–orbit coupling, as our own script fitted them to its levels and r²SCAN's", "program": "The DFT code and BoltzTraP2 26.3.1", "known_error": "In our tests on 16 doped crystals with gaps under 1 eV in r²SCAN, it missed 66 measured coefficients by 20 μV/K in the median, and nine in ten by under 70."}, "notes": ["BoltzTraP2 interpolated the bands from 416 k-points that symmetry leaves distinct, and misses further points near the edges by about 1 meV.", "Each mass is that of one parabolic band with as many electrons and the same conductivity or Seebeck coefficient. Those are of the electrons alone, and count the undoped crystal's own among them.", "The values without an axis are for grains of all orientations side by side.", "While one sign of carrier conducts, the coefficient depends on how the relaxation time changes with energy, and not on its length. The second set of values has scattering in proportion to the density of states, which in doped crystals missed measurements by more, nearly always falling short, and sometimes had the wrong sign.", "Doping only moves the Fermi level in the static crystal's bands, which is crude at 10²¹ per cm³. Phonon drag and polarons are left out, and whether the crystal can be so doped or so heated isn't calculated."], "caution": "Some of these results are doubtful; see the notes after them.", "structure": {"cell": {"a": 3.85, "c": 5.927}, "sites": [["Mg", "1a", 0, 0, 0], ["Ge", "1c", 0.5, 0.5, 0.5], ["P", "2g", 0, 0.5, 0.2693]], "relaxed_in": "r²SCAN", "starting_structure": "a calculated one from the Materials Project"}, "values": {"net_doping_per_cm3": [1e+18, 1e+19, 1e+20, 1e+21], "seebeck_coefficient_microvolt_per_K": {"300 K": [-381, -194, -62, null], "600 K": [-477, -283, -118, null], "900 K": [-512, -343, -168, null]}, "seebeck_coefficient_with_scattering_by_density_of_states_microvolt_per_K": {"300 K": [-321, -144, -32, null], "600 K": [-416, -224, -67, null], "900 K": [-464, -275, -100, null]}, "seebeck_coefficient_by_axis_microvolt_per_K": {"a": {"300 K": [-382, -195, -63, null], "600 K": [-479, -285, -119, null], "900 K": [-508, -346, -170, null]}, "c": {"300 K": [-379, -192, -60, null], "600 K": [-474, -280, -114, null], "900 K": [-520, -338, -161, null]}}, "conductivity_over_relaxation_time_1e18_per_ohm_m_s": {"300 K": [0.14, 1.4, 12, null], "600 K": [0.13, 1.3, 12, null], "900 K": [0.13, 1.2, 11, null]}, "conductivity_over_relaxation_time_by_axis_1e18_per_ohm_m_s": {"a": {"300 K": [0.15, 1.5, 13, null], "600 K": [0.14, 1.4, 13, null], "900 K": [0.14, 1.3, 12, null]}, "c": {"300 K": [0.12, 1.2, 10, null], "600 K": [0.11, 1.1, 9.7, null], "900 K": [0.11, 0.99, 9.0, null]}}, "undoped_seebeck_coefficient_microvolt_per_K": {"600 K": -415, "900 K": -282}, "undoped_seebeck_coefficient_with_scattering_by_density_of_states_microvolt_per_K": {"600 K": -848, "900 K": -569}, "undoped_seebeck_coefficient_by_axis_microvolt_per_K": {"a": {"600 K": -334, "900 K": -218}, "c": {"600 K": -665, "900 K": -490}}, "undoped_conductivity_over_relaxation_time_1e18_per_ohm_m_s": {"600 K": 0.00072, "900 K": 0.037}, "undoped_conductivity_over_relaxation_time_by_axis_1e18_per_ohm_m_s": {"a": {"600 K": 0.00082, "900 K": 0.042}, "c": {"600 K": 0.00053, "900 K": 0.026}}, "undoped_carriers_of_each_sign_per_cm3": {"600 K": 4200000000000000.0, "900 K": 2.3e+17}, "fermi_level_above_the_conduction_band_bottom_eV": {"300 K": [-0.05, 0.02, 0.17, null], "600 K": [-0.15, -0.03, 0.15, null], "900 K": [-0.28, -0.1, 0.12, null]}, "conductivity_mass_in_electron_masses": {"300 K": [0.2, 0.21, 0.23, null], "600 K": [0.22, 0.22, 0.24, null], "900 K": [0.23, 0.24, 0.25, null]}, "seebeck_mass_in_electron_masses": {"300 K": [0.42, 0.42, 0.46, null], "600 K": [0.44, 0.44, 0.47, null], "900 K": [0.48, 0.48, 0.52, null]}, "highest_power_factor_over_relaxation_time_1e10_W_per_m_K2_s": {"300 K": 5.8, "600 K": 23, "900 K": 56}, "doping_at_that_power_factor_per_cm3": {"300 K": 3e+19, "600 K": 8e+20, "900 K": 9e+20}, "seebeck_coefficient_at_that_power_factor_microvolt_per_K": {"300 K": -126, "600 K": -59, "900 K": -88}, "with_a_coefficient_of_at_least_100_microvolt_per_K": {"highest_power_factor_over_relaxation_time_1e10_W_per_m_K2_s": {"600 K": 16, "900 K": 41}, "doping_at_that_power_factor_per_cm3": {"600 K": 9e+19, "900 K": 4e+20}, "seebeck_coefficient_at_that_power_factor_microvolt_per_K": {"600 K": -124, "900 K": -101}}, "gap_of_these_bands_eV": 1.01}, "ground_state": {"method": "r²SCAN", "program": "dft", "energy_above_hull_meV_per_atom": 72, "magnetic_order": "none"}, "notes_on_the_results": {"notes": ["The bands are r²SCAN's, corrected by a fit to HSE06's own levels at 64 k-points. Near the edges the fit misses a point that is left out of it by about 2 meV, on average.", "The bands have a gap of 1.01 eV, against a gap of 0.56 eV in r²SCAN with spin–orbit coupling.", "Within 0.3 eV of their bottom, the conduction bands have minima at R (2 valleys) and at Γ (one valley, 0.02 eV higher). Valleys with a barrier of under 15 meV between them count as one.", "The undoped crystal's own electrons and holes change the coefficient by 10 μV/K or more up to 10¹⁸ per cm³ at 900 K, and the second set's often at heavier doping and lower temperature too. Those values hang on the gap, and on giving electrons and holes the same relaxation time.", "The undoped values hang on the gap, and the coefficient above all on the assumption that electrons and holes have the same relaxation time. At 600 K they hold only for a perfect crystal, since a real one's defects can outnumber so few carriers. At 600 K the coefficient can be tens of μV/K off, since the sums count no state over 18 kT from the Fermi level. At 300 K the gap is too wide for the sums to give them.", "A null Seebeck coefficient at one doping is where the Fermi level would lie over 0.5 eV beyond the gap, which wasn't calculated.", "The highest power factor is sought among the dopings of 10¹⁷ to 10²¹ per cm³ that give the coefficient the carriers' own sign, and leave the Fermi level within 0.5 eV of the gap. At 600 and 900 K it is still rising at one of those limits. At 600 and 900 K its coefficient is under 100 μV/K in size, so the carriers' own conduction of heat would leave a poor thermoelectric.", "The remaining notes are on the crystal's structure and ground state.", "Another structure of this formula, one from the Materials Project in space group I-42d, lies 68 meV per atom below the crystal.", "At its size, the gap in r²SCAN is typically 20 to 40% too narrow, by our tests, and can be under half the real one."]}, "run_times": {"this_property": ["r²SCAN+SOC single point with band energies, 4 runs (4 atoms, 192 k-points): from 13 s (bands at 16 k-points) to 19 s (bands at 54 k-points) on 4 vCPUs (Intel Xeon), summing to 64 s.", "r²SCAN+SOC single point with band energies, 2 runs (4 atoms, 192 k-points): 4 s (bands at 115 k-points) and 9 s (bands at 223 k-points) on 16 vCPUs.", "Gaussian-process model of a hybrid's correction to the bands, 3 runs: 2 s each on 4 vCPUs (AMD EPYC), summing to 6 s.", "HSE06+SOC single point with band energies, 2 runs (4 atoms, 72 k-points, light settings): 15 s (bands at 28 k-points) and 61 s (bands at 20 k-points) on 16 vCPUs.", "BoltzTraP2, band interpolation and Boltzmann transport (4 atoms, 12 bands, 416 irreducible k-points): 19 s on 4 vCPUs (AMD EPYC).", "BoltzTraP2, band interpolation and search for valleys (4 atoms, 12 bands, 416 irreducible k-points): 20 s on 4 vCPUs (AMD EPYC).", "Together these used 31 vCPU-minutes."]}}